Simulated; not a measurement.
{"formula": "YSc5Al3", "space_group": "P6_3/mcm", "property": "plasma frequency and Fermi velocity", "method": {"name": "r²SCAN", "program": "The DFT code and BoltzTraP2 26.3.1", "known_error": "In our tests on 28 metals, its plasma frequencies missed the measured ones by 13% in the median and were mostly too high, most of all in the magnets Fe and FeSn, at 1.7 and 2.6 times the measured."}, "notes": ["BoltzTraP2 interpolated the bands from 5704 irreducible k-points. The sums over the Fermi surface are at 300 K, without spin–orbit coupling. The plasma frequency is Drude's, unscreened. All electrons are taken to have one mean free path λ, which isn't calculated. Correlations that make electrons heavier are left out.", "These are the figures of the magnetic order that is given, and can change much with that order."], "caution": "The crystal's structure or ground state is in some doubt; see the notes after the results.", "values": {"plasma_frequency_eV": 2.52, "rms_fermi_velocity_1e5_m_per_s": 2.36, "resistivity_times_mean_free_path_1e-16_ohm_m2": 20.0, "lowest_plasma_frequency_eV": 2.18, "highest_plasma_frequency_eV": 3.09, "resistivity_times_mean_free_path_along_best_axis_1e-16_ohm_m2": 13.6, "resistivity_times_mean_free_path_along_worst_axis_1e-16_ohm_m2": 26.2, "spin_polarisation_of_current_percent": 15}, "structure": {"cell": {"a": 8.566, "c": 6.29}, "sites": [["Y", "2b", 0, 0, 0], ["Sc", "4d", "1/3", "2/3", 0], ["Sc", "6g", 0.3393, 0, 0.25], ["Al", "6g", 0.6659, 0, 0.25]], "relaxed_in": "r²SCAN", "starting_structure": "a calculated one from the Alexandria database"}, "ground_state": {"method": "r²SCAN", "program": "dft", "energy_above_hull_meV_per_atom": 21, "magnetic_order": "ferromagnetic", "kind_of_order_is_decided_in_this_method": false}, "notes_on_the_results": {"notes": ["The plasma frequency is 2.18 eV in the ab plane and 3.09 along c, with a root mean square of 2.52.", "The resistivity times λ is 26.2 × 10⁻¹⁶ Ω m² in the ab plane and 13.6 along c, with a harmonic mean of 20.0.", "The mean plasma frequency is 1.91 eV for the majority spin and 1.65 eV for the minority spin, which add in squares. In these sums the two spins have 0.70 and 0.27 states per eV and atom, with root-mean-square velocities of 2.10 and 2.94 × 10⁵ m/s. With one relaxation time, the current's spin polarisation is 15%, in favour of the majority spin.", "The remaining notes are on the crystal's structure and ground state.", "The magnetic order is undecided, since the lowest states are too close to rank with confidence. DFT often gives a metal weak moments that the real one lacks, so this one's may not be real."]}, "run_times": {"this_property": ["r²SCAN single point with band energies, 26 runs (18 atoms, 288 k-points, spin-polarised): from 36 s (bands at 60 k-points) to 1.8 min (bands at 528 k-points) on 16 vCPUs, summing to 34 min.", "BoltzTraP2, band interpolation and Boltzmann transport, 6 runs (18 atoms): from 5 s (23 bands, 35 irreducible k-points) to 74 s (24 bands, 2,112 irreducible k-points) on 4 vCPUs (AMD EPYC), summing to 2.0 min.", "BoltzTraP2, band interpolation and Boltzmann transport (18 atoms, 24 bands, 5,704 irreducible k-points): 4.6 min on 32 vCPUs (AMD EPYC).", "Together these used 12 vCPU-hours."]}}